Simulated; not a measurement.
{"formula": "LaSe2F", "space_group": "Cm", "property": "Bader charges", "method": {"name": "r²SCAN, with Bader's analysis of the density", "program": "our DFT code", "known_error": "In our tests on over 100 crystals, our DFT code's and VASP's mean charges of an element differed by 0.01 e in the median, and by about 0.3 e at most, in perchlorates, where our DFT code's match a calculation with all the electrons."}, "notes": ["Sites are numbered by element in the order of the structure's list, and are given only where an element's atoms differ by 0.05 e or more.", "A Bader charge is not an oxidation state: in a salt it's usually smaller, and in an alloy it also counts how the atoms share the space.", "Our own script averages the atoms' charges, and gives any maximum of the density on a bond between two like atoms of a non-metal or metalloid to those atoms."], "caution": "The crystal's structure or ground state is in some doubt; see the notes after the results.", "values": {"mean_charges_e": {"La": 2.06, "Se": -0.62, "F": -0.81}, "charges_of_unlike_sites_e": {"Se1": -0.67, "Se2": -0.58, "Se3": -0.59, "Se4": -0.66}, "mean_basin_volumes_Å3": {"La": 20.2, "Se": 29.7, "F": 12.3}}, "structure": {"cell": {"a": 10.727, "b": 4.204, "c": 8.986, "beta": 114.88}, "sites": [["La", "2a", 0, 0, 0], ["La", "2a", 0.408, 0, 0.5745], ["Se", "2a", 0.1326, 0, 0.6131], ["Se", "2a", 0.2567, 0, 0.9073], ["Se", "2a", 0.4883, 0, 0.2603], ["Se", "2a", 0.7186, 0, 0.2818], ["F", "2a", 0.524, 0, 0.8715], ["F", "2a", 0.8872, 0, 0.7024]], "relaxed_in": "r²SCAN", "starting_structure": "a calculated one from the Alexandria database"}, "ground_state": {"method": "r²SCAN", "program": "our DFT code", "energy_above_hull_meV_per_atom": 79, "magnetic_order": "none"}, "notes_on_the_results": {"notes": ["The remaining notes are on the crystal's structure and ground state.", "In r²SCAN, a gap as narrow as this crystal's is often half the real one, or less."]}, "run_times": {"this_property": ["Our DFT code, r²SCAN single point with Bader charges (8 atoms, 240 k-points): 61 s on 4 vCPUs (Intel Xeon)."]}}